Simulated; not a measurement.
{"formula": "Mg6IrPt5", "space_group": "P2/m", "property": "electric field gradients and quadrupole couplings", "method": {"name": "r²SCAN", "program": "dft", "known_error": "These runs use's own PAW data, which differ from the ground state's."}, "notes": ["The gradients are for atoms at rest. Vzz is the tensor's principal value of largest size. A coupling is the size of eQVzz/h, for the isotope's tabulated quadrupole moment Q (Stone, IAEA, INDC(NDS)-0833, 2021). A site's number counts its element's sites in the structure's order.", "Spin–orbit coupling is left out, which can move the gradients at and beside Ir and Pt. In our tests it moved some heavy elements' by next to nothing, and Bi's in Bi₂Se₃ by over half."], "caution": "Some of these results are doubtful; see the notes after them.", "structure": {"cell": {"a": 4.483, "b": 6.099, "c": 6.918, "beta": 104.32}, "sites": [["Mg", "2i", 0, 0.2482, 0], ["Mg", "4o", 0.3361, 0.2483, 0.6697], ["Ir", "1d", 0.5, 0, 0], ["Pt", "1e", 0.5, 0.5, 0], ["Pt", "2m", 0.165, 0, 0.3333], ["Pt", "2n", 0.1667, 0.5, 0.336]], "relaxed_in": "r²SCAN", "starting_structure": "a calculated one from the Alexandria database"}, "values": {"sites": {"Mg1": {"Vzz_1e21_V_per_m2": -0.53, "asymmetry": 0.2, "isotope": "25Mg", "quadrupole_coupling_size_MHz": 2.56, "highest_NQR_line_MHz": 0.761}, "Mg2": {"Vzz_1e21_V_per_m2": -0.43, "asymmetry": 0.38, "isotope": "25Mg", "quadrupole_coupling_size_MHz": 2.05, "highest_NQR_line_MHz": 0.599}, "Ir": {"Vzz_1e21_V_per_m2": 15.6, "asymmetry": 0.23, "Vzz_axis": "at 53° to its shortest bond (to Mg)", "isotope": "191Ir", "quadrupole_coupling_size_MHz": 307, "highest_NQR_line_MHz": 155}, "Pt1": {"Vzz_1e21_V_per_m2": 15.7, "asymmetry": 0.99}, "Pt2": {"Vzz_1e21_V_per_m2": 10.5, "asymmetry": 0.88}, "Pt3": {"Vzz_1e21_V_per_m2": 11.7, "asymmetry": 0.15}}}, "ground_state": {"method": "r²SCAN", "program": "dft", "energy_above_hull_meV_per_atom": 17, "magnetic_order": "none"}, "notes_on_the_results": {"notes": ["At Ir, a coarser mesh of k-points changes the gradient by 6%.", "By Löwdin's projections in the DFT code, Ir's d orbitals hold 8.67 electrons, and dxy + dx²−y² − (dxz + dyz)/2 − dz² is −0.03, with z along the axis of Vzz. These counts move charge from anions to cations, so they compare only between sites with like neighbours, and to about 0.03 electron. A positive imbalance makes Vzz more positive, but uneven p orbitals, which aren't counted, often outweigh it.", "The gradient at Pt1, Pt2 and Pt3 is what is left of large parts that cancel.", "The gradient at Ir is less sure than the known error says.", "At Mg1, Mg2, Pt1, Pt2 and Pt3, a coarser mesh of k-points may change the gradient by up to a quarter, or by 0.04 × 10²¹ V/m² where it is small.", "We haven't compared a gradient at Pt1, Pt2 and Pt3 with measurement, so the known error doesn't cover it.", "Where the asymmetry is near 1, Vzz's sign and axis say little."]}, "run_times": {"this_property": ["r²SCAN single point with electric field gradients (12 atoms, 980 k-points): 74 s on 4 vCPUs (Intel Xeon).", "r²SCAN single point with electric field gradients on a coarser k-mesh as a check (12 atoms, 480 k-points): 36 s on 4 vCPUs (Intel Xeon).", "r²SCAN single point (12 atoms, 504 k-points): 19 s on 16 vCPUs (AMD EPYC).", "Together these used 12 vCPU-minutes."]}}